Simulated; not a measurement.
{"reaction": "IrCl(CO)2 + NH3 → Ir(NH2)(CO)2 + HCl", "what": "Exchange of Cl in dicarbonylchloroiridium with NH3, in the gas", "ligands": {"CO": "carbonyl", "NH2": "amido"}, "about": "Each species is calculated as one uncharged molecule in vacuum, in its lowest form found, whatever its form in a real solid, liquid or vapour. Molecules are chosen to fill series, and some have never been made.", "series": ["Exchange of X in Ir(CO)2X with NH3, in the gas", "Exchange of Cl in IrCl(CO)2 with a co-reactant, in the gas"], "method": {"program": "The DFT code, in Gaussian basis sets, with all electrons and scalar relativity (X2C).", "structures": "Shapes, conformers and spins were searched with the learned potential OrbMol-v2. The lowest few of each spin were then relaxed in PBE0-D3(BJ), which also gave the harmonic vibrations. That used x2c-TZVPPall on C and H, and the energies' basis on other atoms.", "energies": "Single points on those structures, each with a search for lower electronic states, in x2c-TZVPPall (quadruple zeta from K on) with added diffuse functions, and with no counterpoise correction. Open shells are unrestricted, and so is a singlet where that lowers it. Each species has the spin that is lowest in ωB97M-V, which is the main method. ωB97M(2) is a double hybrid. Its second-order term can fail badly for a partly filled d shell, above all in the first row.", "CCSD(T)": "On restricted Hartree–Fock orbitals, in x2c-TZVPPall, plus MP2's change on going to x2c-QZVPPall with added diffuse functions. Hf to Hg instead have cc-pwCVTZ-PP and cc-pwCVQZ-PP, with core potentials. The valence is correlated, with any shells just under it, and the rest is frozen. It isn't extrapolated to a complete basis.", "thermal_terms": "An ideal gas at 1 bar, of rigid rotors with PBE0-D3(BJ)'s unscaled harmonic vibrations. The entropy of modes under about 100 cm⁻¹ is damped by Grimme's formula. Only one conformer counts, so entropies and free energies of floppy molecules are rough. All the methods share these terms, and the spin–orbit shift.", "charges_and_bond_orders": "Intrinsic charges and spin populations come from the DFT code's own form of intrinsic atomic orbitals, and bond orders are Wiberg–Mayer indices in similar orbitals.", "spin_orbit_coupling": "Its shift is that of self-consistent two-component PBE0, in a triple-zeta basis with spin–orbit core potentials on heavy atoms. A light degenerate radical has its first-order lowering instead, and a free F, Cl or Br atom has its hydride's shift plus that lowering (an atom's from the DFT code's built-in PBE atom)."}, "check_against_measurements": "This reaction counts as unchecked, as the check had too few cases like it. On 30 measured exchange enthalpies (nearly all the mean, per ligand, of replacing all of a centre's halides, methyls or hydrides with HF or water), ωB97M-V is off by a mean of 5 kJ/mol (11%), and passes the marks that were set beforehand.", "check_of_the_search": "Of 139 random reactions that were searched again, with 2.5 times the effort and other random starts, 0 of 263 species and 2 of 32 saddles came out over 4 kJ/mol lower. The largest fall in a barrier was 41 kJ/mol (13%). The reaction enthalpies moved by a mean of 0.1 kJ/mol (0.04%). That leaves out 1 whose repeat hadn't ended.", "products_less_reactants": {"enthalpy_at_298_K_kJ_per_mol": {"ωB97M-V": 55.5, "PBE0-D3(BJ)": 53.6, "r²SCAN-D4": 52.3, "ωB97M(2)": 52.9, "CCSD(T)": 49.5}, "agreement": "The 5 values agree on its sign. They span 6 kJ/mol, or 11% of ωB97M-V's.", "its_parts_kJ_per_mol": {"ωB97M-V electronic energy": 63.8, "spin–orbit shift": -0.1, "PBE0-D3(BJ) zero-point energy": -7.3, "heating to 298 K": -0.9}, "PBE0-D3(BJ)_entropy_at_298_K_J_per_mol_K": -9, "ωB97M-V_Gibbs_energy_at_1_bar_kJ_per_mol": {"298 K": 58, "500 K": 59, "700 K": 59}, "D3(BJ)_dispersion's_part_of_PBE0's_value_kJ_per_mol": 0.1}, "barrier": {"path": "One step, in the reactant's spin, in which one molecule of the co-reactant binds to the centre, and passes a hydrogen to the leaving ligand's donor atom. No other mechanism was searched, and one may be faster. Any complex of the two reactants isn't calculated here. Where a Lewis acid meets a base such as NH3 or H2O, the barrier from their complex can be higher by 100 kJ/mol or more.", "search": "It's the lowest found in 88 tries with the learned potential OrbMol-v2, refined in PBE0-D3(BJ). It was followed downhill to both sides in PBE0-D3(BJ) too. ", "check_against_measurements": "This kind of step is unchecked, as the check had no such case. A check on 9 measured activation energies (of β-hydride elimination from alkyls of B, Al and Ga, and of the decay of SiH4, Si2H6 and GeH4) missed its marks, as only 5 gave a saddle in PBE0. With ωB97M-V added for such saddles, 9 of the same cases give one, and ωB97M-V is off by a mean of 10 kJ/mol (6.3%), and most on Si2H6, whose saddle lies under its products. Its changes between like molecules are 83% off, and too few are clear for a verdict.", "notes": ["In enthalpy the saddle lies below the separate products, so parting those takes more than this barrier."], "from_the_separate_reactants_to_the_saddle_without_tunnelling": {"enthalpy_at_298_K_kJ_per_mol": {"ωB97M-V": 49.8, "PBE0-D3(BJ)": 43.9, "r²SCAN-D4": 41.6, "ωB97M(2)": 48.5, "CCSD(T)": 47.0}, "agreement": "The 5 values agree on its sign. They span 8 kJ/mol, or 16% of ωB97M-V's.", "its_parts_kJ_per_mol": {"ωB97M-V electronic energy": 57.6, "spin–orbit shift": -0.1, "PBE0-D3(BJ) zero-point energy": -3.2, "heating to 298 K": -4.6}, "PBE0-D3(BJ)_entropy_at_298_K_J_per_mol_K": -148, "ωB97M-V_Gibbs_energy_at_1_bar_kJ_per_mol": {"298 K": 94, "500 K": 125, "700 K": 155}, "D3(BJ)_dispersion's_part_of_PBE0's_value_kJ_per_mol": -7.7}, "saddle_in_PBE0-D3(BJ)": {"imaginary_wavenumber_cm⁻¹": 99, "breaking": [{"bond": "N–H", "length_Å": 1.844, "order": 0.16}, {"bond": "Ir–Cl", "length_Å": 3.296, "order": 0.06}], "forming": [{"bond": "Cl–H", "length_Å": 1.328, "order": 0.77}, {"bond": "Ir–N", "length_Å": 1.95, "order": 0.63}], "moving_hydrogen's_intrinsic_charge_e": 0.22, "centre's_intrinsic_charge_e": 0.48, "atoms_Å": "Ir 0.000 0.000 0.000; Cl -0.843 1.685 -2.704; C 0.248 -0.883 1.539; O 0.453 -1.456 2.509; C -1.749 0.236 0.576; O -2.833 0.410 0.881; N 1.486 0.198 -1.246; H 0.292 1.122 -2.304; H 2.251 0.837 -1.075; H 1.818 -0.570 -1.815"}}, "rates": {"method": "Transition-state theory for this one path, with no tunnelling or recrossing, for a free precursor molecule in 100 Pa of the co-reactant. It's capped where the step or its reverse would outrun the collisions of hard spheres 5 Å across. Where the two bind by over about 90 kJ/mol, most of the precursor can be held as their complex, and reacts more slowly than this. It's the forward rate alone, in the high-pressure limit, so a small molecule at a reactor's pressure can be far slower, and a surface far faster. The rates aren't checked against measurements, and an error of 10 kJ/mol changes one 8-fold at 300 °C. The methods share their entropies, whose error can be tenfold too, and isn't in the spread.", "200 °C": {"log10_of_the_rate_per_s": {"ωB97M-V": -3.3, "PBE0-D3(BJ)": -2.7, "r²SCAN-D4": -2.4, "ωB97M(2)": -3.2, "CCSD(T)": -3.0}, "spread_across_methods_in_powers_of_ten": 0.9, "in_ωB97M-V": {"set_by": "the saddle", "ΔH_kJ_per_mol": 51, "log10_of_the_prefactor_of_exp(−ΔH/RT)_per_s": 2.2}}, "300 °C": {"log10_of_the_rate_per_s": {"ωB97M-V": -2.3, "PBE0-D3(BJ)": -1.8, "r²SCAN-D4": -1.6, "ωB97M(2)": -2.2, "CCSD(T)": -2.1}, "spread_across_methods_in_powers_of_ten": 0.7, "in_ωB97M-V": {"set_by": "the saddle", "ΔH_kJ_per_mol": 51, "log10_of_the_prefactor_of_exp(−ΔH/RT)_per_s": 2.4}}, "400 °C": {"log10_of_the_rate_per_s": {"ωB97M-V": -1.6, "PBE0-D3(BJ)": -1.1, "r²SCAN-D4": -0.9, "ωB97M(2)": -1.5, "CCSD(T)": -1.4}, "spread_across_methods_in_powers_of_ten": 0.6, "in_ωB97M-V": {"set_by": "the saddle", "ΔH_kJ_per_mol": 53, "log10_of_the_prefactor_of_exp(−ΔH/RT)_per_s": 2.5}}}, "species": [{"species": "IrCl(CO)2", "name": "dicarbonylchloroiridium", "formula": "C2ClIrO2", "spin": "singlet", "spins_tried": ["singlet", "triplet"], "starts_relaxed": {"by the learned potential": 22, "by DFT, until clearly higher": 10}, "in_PBE0-D3(BJ)": {"bonds_to_the_centre": [{"ligand": "Cl", "count": 1, "distances_Å": {"Ir–Cl": 2.21}, "bond_order": 0.61, "relaxed_force_constant_N_per_m": 282, "ligand's_intrinsic_charge_e": -0.46}, {"ligand": "CO", "count": 2, "distances_Å": {"Ir–C": 1.811}, "bond_order": 1.22, "relaxed_force_constant_N_per_m": 369, "ligand's_intrinsic_charge_e": 0.0}], "angles_degrees": {"C–Ir–C": [83], "C–Ir–Cl": [138]}, "centre's_charge_e": {"intrinsic": 0.45, "Bader": 0.64}, "dipole_moment_D": 0.87, "highest_filled_level_eV": -7.91, "orbital_gap_eV": 4.7, "zero_point_energy_kJ_per_mol": 49.3, "entropy_at_298_K_J_per_mol_K": 354, "strongest_harmonic_infrared_bands_[cm⁻¹,km/mol]": [[398, 46], [584, 34], [685, 12], [2108, 1020], [2178, 627]], "atoms_Å": "Ir 0.000 0.000 0.000; Cl 0.476 1.300 -1.723; C 0.823 -0.638 1.482; O 1.398 -1.006 2.397; C -1.405 -0.955 0.631; O -2.326 -1.535 0.974"}}, {"species": "NH3", "name": "ammonia", "formula": "H3N", "smiles": "N", "spin": "singlet"}, {"species": "Ir(NH2)(CO)2", "name": "amidodicarbonyliridium", "formula": "C2H2IrNO2", "spin": "singlet", "spins_tried": ["singlet", "triplet"], "starts_relaxed": {"by the learned potential": 30, "by DFT, until clearly higher": 12}, "in_PBE0-D3(BJ)": {"bonds_to_the_centre": [{"ligand": "NH2", "count": 1, "distances_Å": {"Ir–N": 1.896}, "bond_order": 0.81, "relaxed_force_constant_N_per_m": 430, "ligand's_intrinsic_charge_e": -0.35}, {"ligand": "CO", "count": 2, "distances_Å": {"Ir–C": 1.829}, "bond_order": 1.16, "relaxed_force_constant_N_per_m": 404, "ligand's_intrinsic_charge_e": -0.06}], "angles_degrees": {"C–Ir–C": [84], "C–Ir–N": [138]}, "centre's_charge_e": {"intrinsic": 0.47, "Bader": 0.66}, "dipole_moment_D": 2.55, "highest_filled_level_eV": -7.12, "orbital_gap_eV": 5.21, "zero_point_energy_kJ_per_mol": 114.7, "entropy_at_298_K_J_per_mol_K": 351, "strongest_harmonic_infrared_bands_[cm⁻¹,km/mol]": [[658, 82], [715, 78], [2090, 1157], [2158, 581], [3554, 42]], "atoms_Å": "Ir 0.000 0.000 0.000; N -1.667 0.369 0.824; H -2.567 0.290 0.371; H -1.784 0.672 1.781; C 1.274 0.904 -0.951; O 2.026 1.534 -1.539; C 1.114 -1.432 -0.229; O 1.758 -2.372 -0.331"}}, {"species": "HCl", "name": "hydrogen chloride", "formula": "HCl", "smiles": "Cl", "spin": "singlet"}], "run_times": ["search over shapes, conformers and spins, with the learned potential OrbMol-v2, 4 runs (2 to 8 atoms): 9 to 63 s each on 4 vCPUs (AMD EPYC).", "PBE0-D3(BJ) relaxations and vibrations, in the DFT code, 4 runs (2 to 8 atoms): 4 to 2,965 s each on 4 vCPUs (AMD EPYC).", "single points in four functionals, with PBE0's charges and bond orders, in the DFT code, 4 runs (2 to 8 atoms): 8 to 159 s each on 4 vCPUs (AMD EPYC).", "PBE0 single points without and with spin–orbit coupling, in the DFT code, 5 runs (2 to 10 atoms): 3 to 21 s each on 4 vCPUs (AMD EPYC, Intel Xeon).", "CCSD(T) in a triple-zeta basis, and MP2 in a quadruple-zeta one, in the DFT code, 3 runs (6 to 10 atoms): 54 to 430 s each on 16 vCPUs (AMD EPYC, Intel Xeon).", "CCSD(T) in a triple-zeta basis, and MP2 in a quadruple-zeta one, in the DFT code, 2 runs (2 to 4 atoms): 3 s each on 4 vCPUs (AMD EPYC).", "search for the saddle point, with the learned potential OrbMol-v2, 2 runs (10 atoms): 282 to 365 s each on 4 vCPUs (AMD EPYC).", "PBE0-D3(BJ) saddle search and vibrations, in the DFT code (10 atoms): 1,390 s on 8 vCPUs (Intel Xeon).", "single points in four functionals, with PBE0's charges and bond orders, in the DFT code (10 atoms): 418 s on 8 vCPUs (Intel Xeon)."]}